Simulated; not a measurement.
{"material": "amorphous Ge₂₄As₇Se₄₀Te₂₉", "nominal_atomic_percent": {"As": 7.0, "Ge": 24.0, "Se": 40.0, "Te": 29.0}, "how_its_cells_were_made": "A learned potential (a NEP) cooled 6 melts of about 100 atoms (starting temperature 1200 K) at 0.7 K/ps, under 0.3 GPa, and another, PET-MAD, annealed them. VASP, in r²SCAN+rVV10 without spin, then relaxed each glass's atoms and volume at 0 K. The melts were cooled under a load, which was chosen to bring six trial glasses near their measured densities. So fast a quench leaves more disorder than a real glass has, and the composition may really crystallise or unmix.", "cell": "Number 4 of 6. One cell's values scatter about the glass's.", "atoms_in_the_cell": {"As": 8, "Ge": 24, "Se": 40, "Te": 29}, "structure": {"method": "A learned potential's quench, last relaxed in r²SCAN+rVV10 by our DFT code.", "cubic_cell_side_angstrom": 14.877, "positions_angstrom": {"As": [[13.18, 10.15, 5.52], [7.24, 6.71, 5.16], [1.96, 14.02, 1.85], [0.82, 0.76, 0.34], [4.43, 6.2, 7.4], [4.06, 12.41, 9.45], [7.39, 2.1, 9.26], [1.13, 5.65, 10.6]], "Ge": [[0.87, 9.38, 3.41], [5.44, 10.27, 12.13], [9.72, 1.83, 9.94], [3.68, 2.74, 8.66], [11.11, 8.8, 6.25], [12.09, 10.72, 8.82], [7.76, 12.78, 5.04], [13.73, 7.2, 8.17], [1.93, 3.85, 13.96], [0.46, 6.05, 5.02], [13.0, 4.45, 14.84], [0.72, 2.7, 6.28], [0.9, 14.68, 3.95], [9.23, 3.72, 4.39], [2.83, 6.05, 4.06], [9.67, 0.64, 6.58], [4.79, 7.67, 1.84], [2.94, 7.33, 13.15], [1.89, 14.51, 7.49], [13.07, 12.68, 2.5], [7.65, 0.57, 12.64], [7.1, 13.99, 2.38], [7.79, 8.49, 14.52], [10.99, 4.87, 11.99]], "Se": [[6.12, 14.44, 4.52], [1.81, 1.98, 4.27], [1.91, 4.08, 7.81], [0.91, 8.01, 1.38], [0.37, 4.45, 0.75], [1.73, 13.09, 9.38], [2.92, 1.92, 0.08], [7.85, 11.75, 2.89], [13.92, 4.21, 5.64], [3.92, 12.06, 11.88], [14.74, 0.91, 7.56], [11.89, 10.92, 3.61], [5.36, 4.45, 8.85], [8.36, 8.1, 12.22], [6.44, 7.59, 7.23], [8.3, 4.86, 6.24], [12.75, 3.37, 12.74], [9.94, 1.09, 12.19], [9.99, 13.51, 5.36], [7.66, 2.78, 2.86], [10.87, 2.33, 5.39], [10.88, 0.28, 8.57], [13.66, 9.1, 9.64], [3.6, 5.47, 1.91], [7.44, 1.27, 6.99], [3.85, 5.12, 13.38], [7.17, 11.5, 6.91], [10.03, 9.84, 8.1], [1.66, 13.1, 5.58], [9.67, 9.24, 0.98], [0.82, 7.57, 6.9], [13.38, 14.64, 3.82], [11.78, 6.63, 6.97], [13.06, 12.01, 7.09], [1.47, 14.4, 13.24], [3.97, 0.82, 7.24], [13.86, 5.29, 9.61], [3.97, 10.24, 8.35], [6.9, 6.6, 0.72], [2.98, 8.81, 0.17]], "Te": [[6.3, 2.33, 13.97], [3.5, 1.8, 11.08], [5.97, 10.32, 14.7], [4.67, 4.71, 5.29], [4.65, 11.7, 6.37], [12.0, 3.15, 1.98], [13.77, 7.38, 3.46], [0.5, 11.95, 1.39], [12.09, 7.25, 12.12], [13.32, 14.04, 10.7], [10.78, 5.41, 3.14], [11.37, 12.16, 10.86], [11.86, 6.81, 14.84], [14.48, 12.73, 12.88], [6.39, 0.0, 10.43], [7.8, 10.34, 11.06], [9.04, 0.84, 1.93], [9.07, 5.2, 13.78], [7.09, 4.22, 12.13], [3.29, 8.53, 4.57], [4.46, 8.07, 11.17], [10.47, 4.29, 9.53], [7.58, 13.13, 13.8], [5.43, 14.03, 0.38], [0.42, 7.17, 12.61], [11.0, 10.82, 14.32], [0.97, 3.06, 11.58], [9.29, 8.37, 4.45], [11.17, 13.22, 0.75]]}}, "density": {"method": "The volume that VASP's r²SCAN+rVV10 gave after the learned potential's quench.", "known_error": "It was about 4% under the measured density in 32 chalcogenide glasses and films.", "g_per_cm3": 4.64}, "thermal_conductivity": {"method": "Calculated by the harmonic theory of Allen and Feldman, in r²SCAN+rVV10 without spin, by our plane-wave PAW DFT code. That relaxed the cell's atoms again at its volume, to 0.003 eV/Å, and found its force constants by perturbation theory, at 300 eV and Γ. They were interpolated to 4×4×4 wavevectors, with the long-ranged forces of the Born charges. A mode's diffusivity sums its couplings to the others by the heat flux, and we gave that sum's delta function a Gaussian's standard deviation of 0.34 meV, which is four spacings of the lower half of the modes. The modes have Bose–Einstein statistics, and the structure is frozen at every temperature. Anharmonicity, the long free paths of sound waves, any electrons' heat and a film's interfaces are left out.", "known_error": "It usually reads low, and it failed its check on changes. For about 35 chalcogenide glasses and films at room temperature, it gave a median of about 0.75 of the measured value, and 0.6 to 1.15 for eight in ten. Most bulk selenides read about 0.7, as did Ge₂Sb₂Te₅, the best-measured film, while one laboratory's films and two Te-rich glasses mostly read high. It followed the changes among bulk Ge–Ga–Se glasses, but among like tellurides it did worse than assuming none. Other temperatures are unchecked, and many such glasses soften or crystallise below 600 K.", "at_300_k_w_per_m_k": 0.135, "along_x_y_and_z_at_300_k_w_per_m_k": [0.126, 0.121, 0.157], "by_temperature_w_per_m_k": {"100 K": 0.124, "150 K": 0.13, "200 K": 0.133, "250 K": 0.134, "300 K": 0.135, "400 K": 0.135, "500 K": 0.136, "600 K": 0.136}}, "dielectric_response": {"method": "Perturbation theory in r²SCAN+rVV10 by our DFT code, on one shifted k-point, with the ions' part from the harmonic modes at Γ. One soft mode can dominate that part in a cell.", "known_error": "These weren't checked against measurements, and defect levels in a quenched cell's gap can inflate them. In 99 chalcogenide cells the electronic constant was a median 6% above that of a method in VASP, and the static one 9%.", "electronic_dielectric_constant": 9.35, "static_dielectric_constant": 16.0, "mean_born_charges_e": {"As": 1.28, "Ge": 2.31, "Se": -1.32, "Te": -0.45}}, "run_times": ["r²SCAN+rVV10 relaxation, perturbation theory with a field and Allen–Feldman sums in our DFT code (101 atoms): 3,022 s on 16 vCPUs (AMD EPYC)."]}